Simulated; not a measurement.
{"formula": "Sr2Mg3Zn4", "space_group": "Cmce", "property": "optical response and colour of a metal", "method": {"name": "r²SCAN", "program": "dft", "known_error": "In our tests on 21 metals, its reflectance near 633 nm missed the measured one by 4 percentage points in the median, but by 19 to 28 in copper, TiN and AuAl₂, and in an earlier test by 38 in VN."}, "notes": ["The spectrum is that of independent particles, without local fields or spin–orbit coupling. The free electrons' damping isn't calculated, but taken as 0.1 eV. The transitions between bands are smeared by 0.1 eV, and their lifetimes, which would smooth peaks and dips, are left out.", "A reflectance is a flat surface's at normal incidence, and the colour is that of its mirror reflection in daylight. They and ε are means over polarisations. The film is free-standing and has that mean ε, and the sunlight is AM1.5G. The sphere is far smaller than the wavelength, and a value for a range is a mean over photon energy.", "The lowest plasmon is taken as the first energy at which ε₁ rises through zero with an ε₂ under 2, or under 5 if that zero is sharp. The strongest peak of energy loss can lie far higher. Over 8 eV ε₁ often grazes zero, so the plasmon can be many eV wide, and another zero could have counted. Its energy hasn't been tested against measurement."], "values": {"unscreened_plasma_energy_of_free_electrons_eV": 3.69, "least_unscreened_plasma_energy_over_polarisations_eV": 3.39, "polarisation_of_plasmon_and_onset": "along a", "lowest_plasmon_eV": 10.8, "interband_onset_eV": null, "reflectance_percent": {"450 nm": 63, "550 nm": 71, "633 nm": 76, "650 nm": 76}, "permittivity_at_633_nm": {"ε1": -16, "ε2": 12}, "interband_ε2": {"0.5 eV": 108, "0.75 eV": 66, "1 eV": 46, "1.25 eV": 34, "1.5 eV": 24, "2 eV": 12, "3 eV": 6.8, "5 eV": 2.6}, "plasmonic_quality_−ε1/ε2_at_633_nm": 1.2, "colour_CIELAB": {"L*": 88, "a*": 0, "b*": 6, "C*": 6}, "sunlight_absorbed_by_an_opaque_piece_percent": 26, "daylight_through_a_10_nm_film_percent": 31, "width_of_hyperbolic_range_eV": 0.0, "absorption_of_a_small_sphere_in_water_um2_per_um3": {"400 to 700 nm": 22, "700 to 1350 nm": 3.4}, "mean_interband_ε2_from_800_to_2500_nm": 51}, "structure": {"cell": {"a": 6.328, "b": 17.596, "c": 7.637}, "sites": [["Sr", "8f", 0, 0.1008, 0.4003], ["Mg", "4a", 0, 0, 0], ["Mg", "8e", 0.25, 0.2643, 0.25], ["Zn", "8e", 0.25, 0.4263, 0.25], ["Zn", "8f", 0, 0.1592, 0.9897]], "relaxed_in": "r²SCAN", "starting_structure": "a calculated one from the Alexandria database"}, "ground_state": {"method": "r²SCAN", "program": "dft", "energy_above_hull_meV_per_atom": 71, "magnetic_order": "none"}, "notes_on_the_results": {"notes": ["The free electrons' plasma energy is 3.69 eV (4.0 along a, 3.6 along b and 3.4 along c). The plasmon is given for light polarised along a, where the crystal conducts best. With the transitions between bands, the lowest plasmon lies at 10.80 eV, where that polarisation's ε₁ rises through zero and ε₂, with the free electrons' part, is 0.33.", "For light polarised along a, the ε₂ of the transitions between bands is already over 1 at 0.3 eV, the lowest energy that is looked at, so no onset is given. A clear window, in which it stays under 1 just above the plasmon, is looked for only where the plasmon lies under 5 eV.", "At 633 nm, depending on the polarisation, it reflects 81% along a, 73% along b and 73% along c, a contrast of 8 points.", "The absorption of a small sphere of it in water has no strong, clear peak between 0.5 and 5 eV, but rises to 202 μm² per μm³ by 5 eV. The sphere's plasmon needs ε₁ near −3.5 and a small ε₂."]}, "run_times": {"this_property": ["r²SCAN single point with independent-particle optics (18 atoms, 160 k-points, 80-point k-mesh for the optics, 239 bands, k·p interpolation between the k-points): 91 s on 16 vCPUs (Intel Xeon)."]}}